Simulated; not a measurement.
{"formula": "C14H26Cl8Cu2N4O2", "space_group": "P-1", "property": "band gap", "method": {"name": "HSE06, without phonons or spin–orbit coupling", "program": "dft", "known_error": "In our tests on nine magnetic oxides of copper, HSE06's gap was always wider than the measured one, by 1.4 eV on average."}, "notes": ["Excitations within a partly filled d shell can absorb light far below this gap.", "Coordinates of k are in the reciprocal axes of the conventional cell.", "The remaining notes are on the crystal's structure and ground state.", "r²SCAN binds monovalent Cu in oxides too weakly against divalent Cu and the metal, by about 0.1 eV for each Cu atom in our test against measurement. So it makes Cu₂O unstable against CuO and Cu, though the real one is stable. r²SCAN binds monovalent Cu in halides too weakly against divalent Cu and the metal, by 0.3 to 0.5 eV for each Cu atom in our tests against measurement. So it makes the real CuCl, CuBr and CuI unstable, and halides with less Cu too stable.", "r²SCAN+rVV10 can choose the wrong magnetic order, or give one to a crystal that really has none."], "caution": "The crystal's structure or ground state is in some doubt; see the notes after the results.", "values": {"band_gap_eV": 3.31, "gap_type": "direct", "valence_top_at": "zone-boundary point k = (0, 0, 0.5)", "conduction_bottom_at": "zone-boundary point k = (0, 0, 0.5)", "least_direct_gap_eV": 3.31, "sizes_of_the_largest_moments_within_atomic_spheres_μB": {"Cu": 0.71}}, "structure": {"cell": {"a": 6.233, "b": 9.046, "c": 11.51, "alpha": 72.93, "beta": 88.43, "gamma": 79.61}, "sites": [["N", "2i", 0.1243, 0.2914, 0.0304], ["N", "2i", 0.2546, 0.8566, 0.5734], ["H", "2i", 0.0069, 0.0087, 0.6311], ["H", "2i", 0.0757, 0.6774, 0.5807], ["H", "2i", 0.0877, 0.8426, 1.003], ["H", "2i", 0.1473, 0.4403, 0.2605], ["H", "2i", 0.1697, 0.0998, 0.5127], ["H", "2i", 0.145, 0.7348, 0.319], ["H", "2i", 0.2069, 0.2872, 0.9522], ["H", "2i", 0.2868, 0.8471, 0.8116], ["H", "2i", 0.2845, 0.5914, 0.4167], ["H", "2i", 0.3204, 0.8446, 0.4927], ["H", "2i", 0.3295, 0.4291, 0.0663], ["H", "2i", 0.3349, 0.6146, 0.6546], ["H", "2i", 0.3808, 0.8782, 0.6205], ["Cu", "2i", 0.4512, 0.2443, 0.7041], ["C", "2i", 0.0444, 0.7842, 0.94], ["C", "2i", 0.0832, 0.0015, 0.5462], ["C", "2i", 0.0834, 0.7044, 0.7587], ["C", "2i", 0.0885, 0.3773, 0.2049], ["C", "2i", 0.1528, 0.7829, 0.8344], ["C", "2i", 0.1867, 0.7045, 0.6399], ["C", "2i", 0.1918, 0.3722, 0.0987], ["O", "2i", 0.2711, 0.7058, 0.3762], ["Cl", "2i", 0.1371, 0.1823, 0.791], ["Cl", "2i", 0.2915, 0.3591, 0.5019], ["Cl", "2i", 0.4091, 0.0209, 0.299], ["Cl", "2i", 0.4835, 0.6375, 0.1514]], "relaxed_in": "r²SCAN+rVV10", "starting_structure": "a measured one from the Crystallography Open Database"}, "ground_state": {"method": "r²SCAN+rVV10", "program": "dft", "energy_above_hull_meV_per_atom": 141, "band_gap_eV": 1.3, "magnetic_order": "antiferromagnetic", "kind_of_order_is_decided_in_this_method": false}, "notes_on_the_results": {"notes": ["The conduction bands are as low at the zone-boundary point k = (0, 0.5, 0.5), to within 0.01 eV.", "The remaining notes are on the crystal's structure and ground state.", "Its volume ends 5% smaller than in the measured structure from which it began. The calculation leaves out thermal and zero-point expansion.", "The magnetic order is undecided, since the lowest states are too close to rank with confidence.", "The gap depends on the order: in r²SCAN+rVV10 and on the same k-points, another state, with a net moment of 1.0 μB per formula unit, has a gap that is 0.06 eV narrower."]}, "run_times": {"this_property": ["HSE06 single point with band energies (56 atoms, 12 k-points, bands at 4 k-points, spin-polarised): 93 s on 32 vCPUs (Intel Xeon)."]}}